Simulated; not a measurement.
{"formula": "Sr8Sn2Si", "space_group": "C2/m", "property": "magnetic ground state among collinear orders", "method": {"name": "r²SCAN", "program": "dft", "known_error": "On metals with no moment on V to Ni or in an f shell in our tests, it told rightly whether a magnet has a net moment or is an antiferromagnet in 4 of 7, gave moments to 7 of 18 that have no magnetic order, and made weak magnets' moments several times too large. Its competing phases and elements may have used any of our builds. Put on one zero, their energies agreed within 0.13 meV per atom in nine of ten, but about one magnetic run in fifty ended in another state."}, "notes": ["The moments are spins alone, and a site's is that within a sphere whose radius is about 0.4 of its atom's shortest bond.", "A label such as Sr1 counts that element's sites, in the structure's order.", "The values with spin–orbit coupling rest on a further run, with no atom moved and the spins started along c. All the others leave it out.", "The polarisation is averaged over about 0.1 eV."], "caution": "Some of these results are doubtful; see the notes after them.", "structure": {"cell": {"a": 21.697, "b": 5.478, "c": 7.567, "beta": 105.55}, "sites": [["Sr", "4i", 0.0904, 0, 0.4328], ["Sr", "4i", 0.1557, 0, 0.9781], ["Sr", "4i", 0.2775, 0, 0.681], ["Sr", "4i", 0.469, 0, 0.1961], ["Sn", "4i", 0.3205, 0, 0.2749], ["Si", "2a", 0, 0, 0]], "relaxed_in": "r²SCAN", "starting_structure": "a calculated one from the Alexandria database"}, "values": {"magnetic_order": "ferromagnetic", "kind_of_order_is_decided_in_this_method": false, "net_moment_μB_per_formula_unit": 3.85, "magnetisation_T": 0.1, "site_moments_μB": {"Sr1": 0.16, "Sr2": 0.1, "Sr3": 0.14, "Sr4": 0.1}, "spin_polarisation_at_fermi_level_percent": 71, "with_spin_orbit": {"sizes_of_spin_moments_μB": {"Sr": 0.13}, "net_spin_moment_μB_per_formula_unit": 3.89}, "without_it_on_the_same_k_points": {"sizes_of_spin_moments_μB": {"Sr": 0.13}, "net_spin_moment_μB_per_formula_unit": 3.89}, "list_of_orders": [{"order": "parallel spins", "energy_meV_per_magnetic_atom": 0}, {"order": "parallel spins (0.1 μB on Sr)", "energy_meV_per_magnetic_atom": 8.6}, {"order": "no moments", "energy_meV_per_magnetic_atom": 41}]}, "ground_state": {"method": "r²SCAN", "program": "dft", "energy_above_hull_meV_per_atom": 95}, "notes_on_the_results": {"notes": ["A rougher run with slight opposed spins ended close enough in energy to parallel spins that those may not be the lowest, so the kind of order isn't decided.", "By their coarse meshes of k-points, the list's energies can be several meV off.", "DFT often gives a metal weak moments that the real one lacks, so this one's may not be real.", "This is the lowest state found from 13 collinear starts. The list's distances and energies, per Sr, are from rougher runs with fewer k-points, on the structure relaxed from parallel spins. With the two compared states relaxed and with the full k-points, the best other state lies 24 meV per Sr higher. Most of the moment lies outside the spheres of the atoms that count as magnetic, so these energies aren't couplings between those atoms' spins. One rougher run, whose opposed spins are slight within the atomic spheres, ended 4.3 meV per Sr above parallel spins, and isn't counted among the other states. So parallel spins may lead by less or not at all."]}}